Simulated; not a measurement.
{"formula": "Rb2Yb2SbAs", "space_group": "P4mm", "property": "orbital make-up of the electronic states", "method": {"name": "r²SCAN+rVV10, with Löwdin's projections of the states", "program": "our DFT code", "known_error": "In our tests on 61 crystals, our DFT code and VASP agreed within 0.05 eV on a centre and 1 point on a share nine times in ten, but another choice of orbitals often changes a share by 10 to 60% of itself, and typically moves a centre by 0.1 eV, or by 0.3 for an early metal's d and 0.7 for a metal's p."}, "notes": ["Our DFT code projects the states on free atoms' orbitals, made orthogonal by Löwdin's method, and our own script averages over energy, so counts and shares are approximate.", "A shell's centre is the mean energy of the middle 80% of its filled states, over all its element's atoms, and its marks are the means around their 10% and 90% points. Its count includes its share of the bonds, so a formally empty shell has one too.", "Energies are from the valence-band top, and states are counted down to −12 eV, or −17 for Rb 4p, Yb 5d, Sb 5s, Sb 5p, As 4s and As 4p. A shell may have gaps between its marks, so its centre is a mean and needn't be a level. Weight in a distant band can pull a mark far out, and the centre too.", "The shares of the highest filled and the lowest empty state are means over any states that are degenerate with them. Those within 0.3 eV can differ, since a flatter band nearby can outweigh that state.", "The rest of the states lies in shells that aren't named, such as most elements' outer s, or in no orbital, as between the atoms. Most metals' empty p shells aren't projected on, so their neighbours' counts and shares take in part of that weight.", "The d shell of Yb is wide enough to take in part of the neighbours' states, so its weight in the filled states can be too high.", "These states are calculated without spin–orbit coupling, which would split Rb 4p, Sb 5p and Yb 4f, and could mix or swap the make-up of the band edges.", "The remaining notes are on the crystal's structure and ground state.", "r²SCAN binds trivalent Yb too weakly, by about 0.6 eV for each Yb atom beyond its usual error, and divalent YbCl₂ by 0.4, in our tests against measurement.", "r²SCAN puts ytterbium's filled 4f states too high, so the real gap may be much wider than r²SCAN's.", "With spin–orbit coupling a gap in r²SCAN+rVV10 is usually too narrow, so it needn't be nearer the real one than the gap without."], "structure": {"cell": {"a": 5.141, "c": 8.29}, "sites": [["Rb", "1a", 0, 0, 0], ["Rb", "1b", 0.5, 0.5, 0.2603], ["Yb", "2c", 0.5, 0, 0.6464], ["Sb", "1a", 0, 0, 0.4351], ["As", "1b", 0.5, 0.5, 0.817]], "relaxed_in": "r²SCAN+rVV10", "starting_structure": "a calculated one from the Open Quantum Materials Database"}, "values": {"filled_shells": {"Rb 4p": {"electrons_per_atom": 6.0, "centre_eV": -13.3, "lower_mark_eV": -13.5, "upper_mark_eV": -13.1}, "Yb 5d": {"electrons_per_atom": 1.5, "centre_eV": null, "lower_mark_eV": null, "upper_mark_eV": -1.6}, "Yb 4f": {"electrons_per_atom": 13.9, "centre_eV": -0.07, "lower_mark_eV": -0.1, "upper_mark_eV": 0.0}, "Sb 5s": {"electrons_per_atom": 1.5, "centre_eV": -9.3, "lower_mark_eV": -9.4, "upper_mark_eV": -8.5}, "Sb 5p": {"electrons_per_atom": 4.1, "centre_eV": -2.37, "lower_mark_eV": -3.5, "upper_mark_eV": -1.9}, "As 4s": {"electrons_per_atom": 1.5, "centre_eV": -10.66, "lower_mark_eV": -10.8, "upper_mark_eV": -10.3}, "As 4p": {"electrons_per_atom": 4.1, "centre_eV": -2.54, "lower_mark_eV": -3.5, "upper_mark_eV": -2.1}}, "shares_within_0.3_eV_of_the_valence_band_top_percent": {"Yb 4f": 98, "Yb 5d": 1, "the rest": 1}, "shares_within_0.3_eV_of_the_conduction_band_bottom_percent": {"Yb 5d": 53, "Yb 4f": 7, "Sb 5s": 2, "As 4p": 1, "As 4s": 1, "Sb 5p": 1, "the rest": 34}, "shares_of_the_highest_filled_state_percent": {"Yb 4f": 100}, "shares_of_the_lowest_empty_state_percent": {"Yb 5d": 56, "Yb 4f": 3, "Sb 5s": 2, "the rest": 39}}, "ground_state": {"method": "r²SCAN+rVV10", "program": "our DFT code", "energy_above_hull_meV_per_atom": 64, "magnetic_order": "none"}, "notes_on_the_results": {"notes": ["Part of Yb 5d lies far down, among the s bands, which pull its lower mark down to −10.3 eV, and can pull its centre too, which comes out at −3.83 eV, so neither is given as a value.", "The highest energy at which Rb 4p holds most of the states is −13.09 eV, and the next band begins 2.15 eV above that.", "The remaining notes are on the crystal's structure and ground state.", "Spin–orbit coupling takes the ground state's density of states at the Fermi level from 0.00 to 10.98 per eV per atom."]}, "run_times": {"this_property": ["Our DFT code, r²SCAN+rVV10 single point with density of states (6 atoms, 144 k-points, 847-point k-mesh for the density of states): 40 s on 16 vCPUs (Intel Xeon)."]}}